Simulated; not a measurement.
{"formula": "AgAuI2Cl2", "space_group": "C2/c", "property": "relaxed structure and formation energy", "method": {"name": "r²SCAN+rVV10", "program": "dft", "known_error": "On layered crystals in our tests, it missed measured formation enthalpies by 0.08 eV per atom and volumes by 1.9% on average. Its competing phases and elements may have used any of our builds. Put on one zero, their energies agreed within 0.13 meV per atom in nine of ten, but about one magnetic run in fifty ended in another state."}, "notes": ["The values with spin–orbit coupling rest on a further run, with no atom moved. All the others leave it out.", "The hull is built from a list of measured and predicted phases of these elements, in the same method. Most of those were relaxed by a learned potential and then loosely by DFT, which in a few left the potential's cell as it was.", "In our tests the cohesive energies of 22 transition metals missed by 0.4 eV per atom on average, and a compound carries its elements' errors in proportion.", "The formation energy is relative to fcc Ag, fcc Au, solid I₂ and Cl₂ molecules.", "Our list of phases has no other structure of this formula, so none was compared.", "r²SCAN+rVV10 puts Cu's and Ag's filled d levels too high, so such a compound's gap is typically 1 to 2 eV too narrow, and can close."], "values": {"formation_energy_eV_per_atom": -0.358, "energy_above_hull_meV_per_atom": 5, "cohesive_energy_eV_per_atom": 2.44, "band_gap_eV": 0.82, "gap_is_direct": false, "least_direct_gap_eV": 1.01, "density_g_per_cm3": 5.9, "volume_Å3_per_atom": 29.51, "magnetic_order": "none", "formation_energy_with_spin_orbit_eV_per_atom": -0.358, "band_gap_with_spin_orbit_eV": 0.81, "least_direct_gap_with_spin_orbit_eV": 0.99, "dimensions_of_bonding": 2, "is_polar": false, "nearest_neighbours_Å": {"Au–Cl": 2.32, "Au–I": 2.67, "Ag–Cl": 2.72}, "neighbours": {"Ag": "4 Cl (2 at 2.72 and 2 at 3.23 Å) and 2 I at 2.82 Å [AgCl₄I₂ octahedron, uneven bonds, angles 72 to 107°]", "Au": "2 Cl at 2.32 Å (180° apart) and 4 I (2 at 2.67 and 2 at 3.54 Å) [AuCl₂I₂ square]", "I": "2 Au at 2.67 and 3.54 Å and 1 Ag at 2.82 Å", "Cl": "1 Au at 2.32 Å and 2 Ag at 2.72 and 3.23 Å"}, "shortest_distances_of_other_pairs_Å": {"Ag–Au": 3.88}, "lowest_mixture_of_other_formulas": [{"formula": "AuI3", "space_group": "P2_1/c", "share_of_atoms": 0.444, "formation_energy_eV_per_atom": -0.049, "structure_is_by_analogy": true}, {"formula": "AgAuCl4", "space_group": "C2/c", "share_of_atoms": 0.333, "formation_energy_eV_per_atom": -0.574, "structure_is_from": "the Materials Project"}, {"formula": "AgCl", "space_group": "Fm-3m", "share_of_atoms": 0.222, "formation_energy_eV_per_atom": -0.673, "structure_is_from": "the Materials Project"}], "energy_above_that_mixture_meV_per_atom": 5}, "structure": {"cell": {"a": 13.252, "b": 4.388, "c": 13.389, "beta": 114.53}, "sites": [["Ag", "4e", 0, 0.4456, 0.25], ["Au", "4a", 0, 0, 0], ["I", "8f", 0.1433, 0.3597, 0.6551], ["Cl", "8f", 0.1124, 0.0243, 0.4057]], "relaxed_in": "r²SCAN+rVV10", "before_relaxation": {"source": "a calculated one, made by putting other elements into a structure from the Materials Project or the Crystallography Open Database and relaxing it with the learned potential PET-OMat", "space_group": "C2/c", "cell": {"a": 13.832, "b": 4.659, "c": 13.748, "beta": 114.9}, "sites": [["Ag", "4e", 0, 0.4809, 0.25], ["Au", "4a", 0, 0, 0], ["I", "8f", 0.1382, 0.321, 0.6616], ["Cl", "8f", 0.1037, 0.0763, 0.4065]]}}, "notes_on_the_results": {"notes": ["DFT reaches this structure both by itself and after a learned potential has taken the relaxation's first steps. No distortion of lower symmetry was looked for, except any that an order of spins or orbitals brings, so the crystal may be unstable against one.", "Through its 2 I and 4 Cl, Ag shares edges with 2 Ag and 4 Au. Through its 4 I and 2 Cl, Au shares edges with 4 Ag and 2 Au.", "The strongest bonds, judged by their lengths, form layers, and the shortest contact between those is I–I at 3.65 Å.", "No lower state came from starting with parallel or opposed spins.", "The band gap is indirect, from a point near k = (0, 0.19, 0) to a point near k = (1, 0.1, 0). The least direct gap lies at a point near k = (0, 0.55, 0). Here k is in the reciprocal axes of the conventional cell."]}, "run_times": {"relaxation_and_ground_state": ["r²SCAN+rVV10 single point, 4 runs (12 atoms): from 13 s (36 k-points, light settings) to 33 s (25 k-points, spin-polarised) on 4 vCPUs (Intel Xeon), summing to 92 s.", "r²SCAN+rVV10 single point, 3 runs: from 10 s to 25 s (both of those: 12 atoms, 192 k-points) on 16 vCPUs, summing to 47 s.", "r²SCAN+rVV10 relaxation, 4 runs (12 atoms): from 8 s (135 k-points, 2 steps) to 24 s (30 k-points, 5 steps) on 16 vCPUs, summing to 63 s.", "r²SCAN+rVV10 single point with band energies, 3 runs (12 atoms, 100 k-points): from 6 s (bands at 17 k-points) to 13 s (bands at 98 k-points) on 16 vCPUs (AMD EPYC), summing to 29 s.", "r²SCAN+rVV10+SOC single point with band energies (12 atoms, 36 k-points, bands at 14 k-points): 15 s on 16 vCPUs (AMD EPYC).", "Together these used 47 vCPU-minutes."]}}